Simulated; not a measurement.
{"formula": "La3AlVSe7", "space_group": "P6_3", "property": "dielectric response", "method": {"name": "r²SCAN+rVV10 finite displacements for the vibrations and the Born charges, by forces and Berry phases, and HSE06 perturbation theory for the electronic permittivity, at 0 K, in its magnetic order", "program": "dft", "known_error": "In our tests of this method on magnetic insulators in which HSE06 gave a value, most of them with a U, the electronic permittivity was typically 5% from the measured one (12 crystals, whose mean errors reached 10%), and the static one typically 7% (15, many measured at room temperature, whose mean errors reached 21%)."}, "notes": ["Perturbation theory here doesn't take r²SCAN with spin, so the electronic permittivity is HSE06's, on the same structure.", "The indices and the reflectance, at normal incidence, hold well below the gap and above the vibrations, and the polarisability is by Clausius and Mossotti's relation. A single permittivity is a mean over directions, and the single index and the reflectance follow from the mean electronic permittivity. The principal indices are listed lowest first, and the birefringence is their spread.", "Tensors have x along a and y in the plane of a and b, and a Born tensor is that of the atom at its site's listed position, with a row for each direction of the field. An element's sites are numbered in the structure's order.", "The listed frequencies are harmonic, at Γ and transverse, with each degenerate set given once. Stability away from Γ wasn't calculated.", "The static permittivity is for a cell that keeps its shape, so it leaves out any part from a piezoelectric strain.", "The remaining notes are on the crystal's structure and ground state.", "Without a U, the gap in r²SCAN+rVV10 of a compound with moments on an open d shell can be several times too narrow.", "r²SCAN+rVV10 can choose the wrong magnetic order, or give one to a crystal that really has none."], "structure": {"cell": {"a": 10.468, "c": 6.445}, "sites": [["La", "6c", 0.1544, 0.3759, 0], ["Al", "2b", "1/3", "2/3", 0.4177], ["V", "2a", 0, 0, 0.315], ["Se", "2b", "1/3", "2/3", 0.7826], ["Se", "6c", 0.098, 0.2341, 0.5666], ["Se", "6c", 0.0915, 0.5684, 0.2777]], "relaxed_in": "r²SCAN+rVV10", "starting_structure": "a guess, made by putting other elements into another crystal's structure, and relaxing or resizing it with learned potentials"}, "values": {"static_permittivity": 15.2, "electronic_permittivity": 6.99, "ionic_permittivity": 8.21, "refractive_index": 2.64, "principal_refractive_indices": [2.641, 2.641, 2.648], "birefringence": 0.007, "reflectance_below_the_gap": 0.203, "electronic_polarisability_Å3_per_formula_unit": 48.6, "static_permittivity_tensor": [[15.0, 0, 0], [0, 15.0, 0], [0, 0, 15.6]], "electronic_permittivity_tensor": [[6.97, 0, 0], [0, 6.97, 0], [0, 0, 7.01]], "born_charges_e": [{"site": "La", "mean": 4.31, "tensor": [[3.66, -0.21, 0.22], [-0.13, 5.42, 0.64], [0.21, 0.04, 3.84]]}, {"site": "Al", "mean": 2.5, "tensor": [[2.28, 0.06, 0], [-0.06, 2.28, 0], [0, 0, 2.93]]}, {"site": "V", "mean": 0.79, "tensor": [[0.46, -0.04, 0], [0.04, 0.46, 0], [0, 0, 1.47]]}, {"site": "Se1", "mean": -2.45, "tensor": [[-2.3, 0.01, 0], [-0.01, -2.3, 0], [0, 0, -2.76]]}, {"site": "Se2", "mean": -2.22, "tensor": [[-2.41, -0.04, 0.04], [-0.14, -1.82, -0.39], [0.01, -0.19, -2.42]]}, {"site": "Se3", "mean": -2.37, "tensor": [[-2.62, 0.3, 0.25], [0.34, -2.52, -0.16], [0.37, -0.1, -1.96]]}], "infrared_active_frequencies_cm-1": [39, 66, 74, 88, 93, 106, 114, 129, 132, 139, 146, 147, 154, 163, 169, 174, 181, 206, 209, 228, 349, 383], "permittivity_that_each_adds": [0.11, 0.18, 0.81, 0.18, 0.93, 1.16, 0.87, 0.51, 0.17, 0.38, 0.12, 0.04, 0.01, 0.0, 1.14, 0.78, 0.12, 0.21, 0.05, 0.05, 0.25, 0.15], "other_optical_frequencies_cm-1": [61, 65, 73, 78, 87, 103, 113, 116, 118, 125, 133, 142, 146, 152, 161, 161, 166, 177, 177, 206, 208, 223, 361, 389], "highest_polar_longitudinal_frequency_cm-1": 396}, "ground_state": {"method": "r²SCAN+rVV10", "program": "dft", "energy_above_hull_meV_per_atom": 0, "magnetic_order": "antiferromagnetic"}, "notes_on_the_results": {"notes": ["Of the 8.21 that the ions add to the mean permittivity, 1.16 comes from the vibration at 106 cm⁻¹ (kinetic energy 63% Se and 33% La), 1.14 from that at 169 cm⁻¹ (75% Se and 21% La) and 0.93 from that at 93 cm⁻¹ (62% La and 32% Se). The lowest vibration that adds 0.1 or more is at 39 cm⁻¹ (67% La and 32% Se), and adds 0.11. The polar vibrations' mean frequency, weighted by what each adds and taken over inverse squares, is 107 cm⁻¹.", "The lowest optical vibration's kinetic energy is 67% La and 32% Se, and the highest one's 85% Al and 15% Se.", "For comparison, the crystal was relaxed again and calculated wholly in PBEsol, with a U of 2.4 eV on V, without dispersion forces. Its volume there is 2.6% smaller. Its gap on the k-mesh is then 1.87 eV. That gives a mean electronic permittivity of 8.50 and a static one of 17.2, with the lowest vibration at 40 cm⁻¹. That relaxation, and any run in PBEsol with phonons or Berry phases, count in this record's times, but not in its values."]}, "run_times": {"this_property": ["r²SCAN+rVV10 finite-difference Γ-point phonons with their ground state (24 atoms, 45 k-points, spin-polarised): 48 min on 16 vCPUs (Intel Xeon).", "r²SCAN+rVV10 single point with Berry-phase polarisation, 25 runs (24 atoms, 45 k-points, spin-polarised): 44 s to 2.2 min each on 16 vCPUs (Intel Xeon), summing to 37 min.", "HSE06 single point (24 atoms, 12 k-points, spin-polarised): 4.2 min on 16 vCPUs (Intel Xeon).", "HSE06 DFPT permittivity and Born charges with their ground state (24 atoms, 12 k-points, further k-points of its own for the field's response, spin-polarised): 32 min on 32 vCPUs (Intel Xeon).", "PBEsol+U single point (24 atoms, 36 k-points, spin-polarised): 72 s on 4 vCPUs (AMD EPYC).", "PBEsol+U single point (24 atoms, 96 k-points, spin-polarised): 36 s on 16 vCPUs (AMD EPYC).", "PBEsol+U relaxation (24 atoms, 36 k-points, spin-polarised, 6 steps): 40 s on 16 vCPUs (AMD EPYC).", "PBEsol+U single point with band energies, 3 runs (24 atoms, 96 k-points, spin-polarised): from 58 s (bands at 32 k-points) to 2.0 min (bands at 84 k-points) on 16 vCPUs (AMD EPYC), summing to 4.9 min.", "PBEsol+U DFPT Γ-point phonons, permittivity and Born charges with their ground state (24 atoms, 45 k-points, further k-points of its own for the field's response, spin-polarised): 8.1 min on 16 vCPUs (Intel Xeon).", "Together these used 45 vCPU-hours."]}}